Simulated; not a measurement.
{"title": "Dissociative adsorption, on bare W(110): MoF₆ dissociates at its bond to F", "sort": "dissociative adsorption", "process": "Steps of this sort occur in chemical vapour and atomic layer deposition. These molecules and this surface are one of many combinations that were calculated for comparison, and need not be a working process.", "equation": "MoF₆ → MoF₅* + F*", "notation": "A star marks what is bound to the surface.", "surface": "bare W(110)", "molecules": ["MoF₆, molybdenum hexafluoride"], "series": [{"series": "on several surfaces: MoF₆ dissociates at its bond to F", "what_changes": "the surface", "here": "bare W(110)"}, {"series": "on bare W(110): MF₆ dissociates at its bond to F", "what_changes": "the central atom M", "here": "Mo"}, {"series": "on bare W(110): MoL₆ dissociates at its bond to L", "what_changes": "the ligand L", "here": "F"}], "method": {"slab": "The slab was cut from the bulk crystal, with 4 atomic layers. The lowest 2 are held at the bulk's places. The cell has r²SCAN+rVV10's own lattice constants. For this record DFT relaxed all but the 32 held atoms of the slab's 64 (W₆₄), in a periodic cell of 10.95 by 10.95 Å at 109° (1.13 nm²) that is 25 Å high.", "dft": "Plane-wave PAW DFT in our DFT code, with a cutoff of 570 eV (around which the plane waves fade out), a 3×3 mesh of k-points centred on Γ, Gaussian smearing of 0.2 eV and a dipole correction. Each gas is one molecule in a box, at the same cutoff. Structures were converged on r²SCAN+rVV10's own forces, to 0.03 eV/Å unless a doubt says otherwise, by our optimiser, in which a learned potential only chooses the next point. Each energy is then a single point with a search for lower electronic states, magnetic ones included. The values in rev-vdW-DF2 and RPBE are such single points on r²SCAN+rVV10's structures, and not those methods' own minima or saddles. RPBE has no dispersion term, so can put a state that dispersion binds, as it does a large adsorbed molecule, far too high.", "search": "Paths were searched with the potential PET-MAD (PET-MAD-S 1.6, learned from r²SCAN without spin), with D3(BJ) added. From 8 choices of reacting atoms it relaxed 224 poses with the bonds half made, tried to climb from 39 of them to saddles, and drove the bonds from 20 other starts, and found 14 paths, repeats included. The choices were of these sorts: over one W atom; with the molecule's Mo brought to a W atom bonded to ten W, and its F to a W atom bonded to ten W; with only the ligand brought to a W atom bonded to ten W. A second learned potential made 171 further searches for saddles and relaxed 200 poses of the adsorbed gas. The path that is given began as the second potential's proposal. 6 of the lowest paths were then tried in DFT. The record gives one that runs downhill from the gas if there is one, and otherwise the lowest, preferring those without side reactions. A lower path, or another reaction altogether, may exist. Any barrier between the gas and the path's start wasn't searched for in DFT.", "zero_point_terms": "They are harmonic, from the vibrations of 9 atoms at and around the reacting bonds, with all the others held. Each is for r²SCAN+rVV10's own states, and needn't suit a method whose value is between others.", "warnings": "The optimiser's points go through the program's interface for dynamics, which can warn of a trajectory's energy whenever the search jumps to an unrelated structure. A real change of electronic state at a given structure shows against its single point, and is then listed as a doubt."}, "known_errors": ["This sort of step missed our check against measurements. Against 10 barriers from the gas to the dissociation of H₂, CH₄ and NH₃ on elemental metals, derived from experiments, r²SCAN+rVV10 was off by 0.34 eV on average (55% of their mean size), and too low in 9. Of 24 differences over 0.3 eV between those cases, r²SCAN+rVV10 had the right sign in 24, and was off by 0.26 eV (35%) on average. Most of the references are for a rigid face, where ours relaxes. That of H₂ on Ru is on the way in from the gas, where ours is a later saddle. No precursor was checked.", "In 97 random steps of this kind, searched with one potential, a second search with twice the tries found a path more than 0.1 eV lower, or one with no barrier, in 16, where barriers averaged 0.9 eV. Three slower ones hadn't ended, and neither search can find a mechanism that wasn't among its routes.", "On our structures, mostly of non-metals, VASP's single points repeated 133 of r²SCAN+rVV10's barriers to 0.008 eV on average (1% of their mean size), and 159 reaction energies to 0.012 eV (1%). A finer k-mesh moved such values by under 0.01 eV on average (under 1%), and by 0.17 eV at most.", "Energies are electronic ones, extrapolated to no smearing, with no zero-point, thermal or entropy terms and no spin–orbit coupling. They hold for this slab and coverage, and the slab's size wasn't varied for this case."], "doubts": ["Some of these results are doubtful; see the notes after them."], "reacting_bonds": {"site_and_mechanism": "with the molecule's Mo brought to a W atom bonded to ten W, and its F to a W atom bonded to ten W", "bonds_to_break": ["Mo65–F67"], "pairs_that_the_search_drew_together": ["Mo65–W52", "F67–W64"]}, "outcome": "No barrier was found along this path. DFT followed it downhill to the reacted state. It starts 3.34 eV below the reactants apart, with the gas's nearest atom 2.0 Å from one of the surface's. That took a rough scan of the bonds' lengths out of a shallow minimum, which rose by no more than 0.01 eV.", "values": [{"quantity": "barrier from the path's start to its end", "definition": "No saddle was found, in r²SCAN+rVV10. The other methods didn't test that.", "eV": {"r²SCAN+rVV10": 0.0}}, {"quantity": "reaction energy, with further reactions", "definition": "The energy of the path's end less that of the reactants apart. It's negative where the step releases energy. The product is the minimum in which this path ends, and may not be the lowest. It isn't that of the equation as written, since other bonds have changed too (in the path's end, W50–F68, W51–Mo65, W55–Mo65, W56–Mo65, W61–F68 and W62–F68 formed, and Mo65–F68 parted).", "eV": {"r²SCAN+rVV10": -5.92, "rev-vdW-DF2": -5.08, "RPBE": -3.52}, "agreement": "The slab's 2 methods with dispersion agree on the sign, and span 0.84 eV, or 14% of r²SCAN+rVV10's value. RPBE, without dispersion, has the same sign as r²SCAN+rVV10.", "zero_point_term_to_add_eV": {"r²SCAN+rVV10": -0.04}}, {"quantity": "reaction energy to the lowest product found", "definition": "The same equation's energy, to the lowest product of a separate search over sites and conformers, which a learned potential proposed and DFT relaxed. No path to that product was calculated. This case's series take this value. Its route or site, before it relaxed: with the molecule's Mo brought to a W atom bonded to ten W, and its F to a W atom bonded to ten W. In it F67 is bonded to W64 and W61.", "eV": {"r²SCAN+rVV10": -5.34, "rev-vdW-DF2": -4.47, "RPBE": -2.97}, "agreement": "The slab's 2 methods with dispersion agree on the sign, and span 0.87 eV, or 16% of r²SCAN+rVV10's value. RPBE, without dispersion, has the same sign as r²SCAN+rVV10."}], "states": {"about": "All of these are r²SCAN+rVV10's, unless a key names another method. An atom's number is its place in the cell, and a bonded neighbour is any atom within about 1.3 times the sum of the covalent radii, which at a saddle can be a mere contact. Energies count from the surface before the step, with any arriving gas far away. Atoms' moments are Hirshfeld's. Where a molecule has no bound empty level, its LUMO is a state of its box. A d band's centre is taken from 10 eV below the Fermi level to 5 eV above. The dipole is the whole cell's, and is positive where its positive end is on top.", "in_order": [{"state": "the surface before the step", "is": "a minimum", "bonded_neighbours_Å": {"W52": "10 W at 2.68 to 3.16", "W64": "10 W at 2.68 to 3.16"}, "bader_charges_e": {"W52": -0.06, "W64": -0.06}, "work_function_eV": 4.99, "d_band_centres_from_the_fermi_level_eV": {"W52": -0.2, "W64": -0.2}, "dipole_e_Å": 0.06}, {"state": "the arriving gas", "is": "a molecule of MoF₆", "lengths_Å": {"Mo65–F67": 1.83}, "bonded_neighbours_Å": {"Mo65": "F70 1.83, F71 1.83, F67 1.83, F69 1.83, F68 1.83, F66 1.83", "F67": "Mo65 1.83"}, "bader_charges_e": {"Mo65": 3.25, "F67": -0.54}, "homo_lumo_gap_eV": {"r²SCAN+rVV10": 4.87}}, {"state": "the path's start", "is": "a minimum", "energy_eV": -3.34, "lengths_Å": {"Mo65–F67": 2.21, "Mo65–W52": 2.87, "F67–W64": 2.89}, "bonded_neighbours_Å": {"W52": "F67 2.04, 10 W at 2.70 to 3.20, Mo65 2.87", "W64": "10 W at 2.65 to 3.20", "Mo65": "F70 1.85, F71 1.85, F66 1.85, F69 2.20, F68 2.20, F67 2.21, W52 2.87, W56 3.18, W51 3.19", "F67": "W52 2.04, Mo65 2.21"}, "bader_charges_e": {"W52": 0.24, "W64": 0.01, "Mo65": 2.22, "F67": -0.72, "sum over the atoms from the gas": -1.68}, "moments_muB": {"cell": 1.24, "W52": -0.06, "W64": 0.02, "Mo65": 1.04, "F67": 0.01}, "work_function_eV": 6.05, "dipole_e_Å": -0.6, "other_bonds_since_the_reactants": "W51–Mo65, W51–F68, W52–F67, W56–Mo65 and W56–F69 formed, and Mo65–F68 and Mo65–F69 lengthened by over a fifth"}, {"state": "the path's end", "is": "a minimum", "energy_eV": -5.92, "lengths_Å": {"Mo65–F67": 3.92, "Mo65–W52": 2.99, "F67–W64": 2.13}, "bonded_neighbours_Å": {"W52": "F71 2.11, 10 W at 2.68 to 3.25, Mo65 2.99", "W64": "F67 2.13, 10 W at 2.64 to 3.22", "Mo65": "F70 1.88, F69 2.03, F66 2.05, F71 2.06, W51 2.49, W56 2.88, W52 2.99, W55 3.01", "F67": "W63 2.10, W64 2.13"}, "bader_charges_e": {"W52": 0.35, "W64": 0.26, "Mo65": 1.46, "F67": -0.72, "sum over the atoms from the gas": -2.74}, "moments_muB": {"cell": 0.59, "W52": -0.02, "W64": 0.0, "Mo65": 0.62, "F67": 0.0}, "work_function_eV": 5.23, "dipole_e_Å": -0.09, "other_bonds_since_the_reactants": "W50–F68, W51–Mo65, W52–F71, W55–Mo65, W55–F66, W56–Mo65, W56–F69, W61–F68 and 2 more formed, and Mo65–F68 parted"}]}, "structures": {"about": "Positions in Å of the reacting groups and the atoms that hold them, with the vacuum along +z. The slab is periodic in its plane, so two bonded atoms may be printed a cell apart. The minima and saddles are r²SCAN+rVV10's.", "the path's start": "W50 6.39 -2.61 12.62; W51 5.44 -0.02 12.78; W52 4.61 2.55 12.72; W55 8.23 -0.01 12.60; W56 7.31 2.62 12.78; W61 4.57 -5.17 12.63; W62 3.65 -2.60 12.62; W63 2.71 -0.02 12.61; W64 1.80 2.57 12.62; Mo65 5.58 1.88 15.34; F66 6.79 1.01 16.44; F67 3.89 3.08 14.55; F68 5.54 -0.24 14.75; F69 7.56 2.61 14.75; F70 4.09 1.21 16.21; F71 5.72 3.52 16.20", "the path's end": "W50 6.42 -2.61 12.64; W51 5.46 -0.02 12.60; W52 4.63 2.62 12.75; W55 8.21 0.00 12.78; W56 7.37 2.63 12.68; W61 4.61 -5.22 12.67; W62 3.59 -2.53 12.63; W63 2.77 -0.04 12.69; W64 1.80 2.60 12.70; Mo65 6.18 1.02 14.75; F66 7.97 0.04 14.89; F67 2.29 1.25 14.27; F68 4.81 -3.42 14.11; F69 7.37 2.66 14.76; F70 5.30 -0.16 15.91; F71 4.67 2.41 14.85"}, "notes_on_the_results": {"doubts": ["The path's start is a minimum at -3.34 eV in r²SCAN+rVV10, in which Mo65–F67 lengthened by over a fifth already. No saddle was located for that, and the path covers only the way on from there.", "By the path's start, W51–Mo65, W51–F68, W56–Mo65 and W56–F69 formed, and Mo65–F68 and Mo65–F69 lengthened by over a fifth too. The equation doesn't show that, and the energies include it.", "By the path's end, W50–F68, W55–Mo65, W61–F68 and W62–F68 formed too. The equation doesn't show that, and the energies include it."]}, "run_times": ["search for the step's paths with the learned potential PET-MAD and D3(BJ) (71 atoms): 1,969 s on 16 vCPUs (Intel Xeon).", "first guesses at the step's saddles with the learned potential PET-MAD and D3(BJ) (71 atoms): 245 s on 16 vCPUs (AMD EPYC).", "searches for saddles and their ends with a learned potential, and not DFT, 3 runs (71 atoms): 35 to 398 s each on one shared H100.", "turning groups about their bonds, with no energies: 2 s on 4 vCPUs (AMD EPYC).", "relaxations with a learned potential, and not DFT, 2 runs (71 atoms): 23 to 68 s each on one shared H100.", "checks of the proposed structures with the learned potential PET-MAD and D3(BJ), 2 runs (71 atoms): 26 to 120 s each on 8 vCPUs (AMD EPYC).", "r²SCAN+rVV10 relaxation in our DFT code, with the learned potential PET-MAD choosing the steps, 8 runs (64 to 71 atoms): 118 to 1,390 s each on 16 vCPUs (AMD EPYC).", "r²SCAN+rVV10 single point in our DFT code, with a search for lower electronic states, 12 runs (64 to 71 atoms): 576 to 2,209 s each on 16 vCPUs (AMD EPYC).", "r²SCAN+rVV10 relaxation of a molecule in our DFT code, with the learned potential PET-MAD choosing the steps (7 atoms): 20 s on 8 vCPUs (AMD EPYC).", "r²SCAN+rVV10 single point of a molecule in our DFT code, with a search for lower electronic states (7 atoms): 27 s on 8 vCPUs (AMD EPYC).", "r²SCAN+rVV10 search for saddles and their ends in our DFT code, with the learned potential PET-MAD choosing the steps (71 atoms): 10,870 s on 16 vCPUs (AMD EPYC).", "r²SCAN+rVV10 search for saddles and their ends in our DFT code, with the learned potential PET-MAD choosing the steps (71 atoms): 18,796 s on 32 vCPUs (AMD EPYC).", "r²SCAN+rVV10 single point in our DFT code, with a search for lower electronic states, 8 runs (71 atoms): 249 to 1,019 s each on 32 vCPUs (AMD EPYC, Intel Xeon).", "r²SCAN+rVV10 relaxation in our DFT code, with the learned potential PET-MAD choosing the steps, 6 runs (71 atoms): 333 to 1,245 s each on 32 vCPUs (AMD EPYC).", "search for the lowest product with the learned potential PET-MAD and D3(BJ) (71 atoms): 382 s on 16 vCPUs (AMD EPYC).", "rev-vdW-DF2 single point in our DFT code, with a search for lower electronic states (71 atoms): 247 s on 32 vCPUs (Intel Xeon).", "RPBE single point in our DFT code, with a search for lower electronic states (71 atoms): 145 s on 32 vCPUs (AMD EPYC).", "rev-vdW-DF2 single point of a molecule in our DFT code, with a search for lower electronic states (7 atoms): 30 s on 8 vCPUs (AMD EPYC).", "RPBE single point of a molecule in our DFT code, with a search for lower electronic states (7 atoms): 18 s on 8 vCPUs (AMD EPYC).", "rev-vdW-DF2 single point in our DFT code, with a search for lower electronic states (64 atoms): 436 s on 16 vCPUs (AMD EPYC).", "RPBE single point in our DFT code, with a search for lower electronic states (64 atoms): 457 s on 16 vCPUs (AMD EPYC).", "rev-vdW-DF2 single points on 2 structures in our DFT code, with a search for lower electronic states (71 atoms): 414 s on 32 vCPUs (AMD EPYC).", "RPBE single points on 2 structures in our DFT code, with a search for lower electronic states (71 atoms): 284 s on 32 vCPUs (AMD EPYC).", "r²SCAN+rVV10 force constants by finite differences in our DFT code, 2 runs (71 atoms): 2,063 to 2,136 s each on 32 vCPUs (AMD EPYC).", "r²SCAN+rVV10 force constants by finite differences in our DFT code (7 atoms): 226 s on 8 vCPUs (AMD EPYC).", "r²SCAN+rVV10 force constants by finite differences in our DFT code (64 atoms): 455 s on 16 vCPUs (AMD EPYC)."]}